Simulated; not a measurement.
{"formula": "Ba4AuAsO", "space_group": "Cmcm", "property": "Bader charges", "method": {"name": "r²SCAN+rVV10, with Bader's analysis of the density", "program": "our DFT code", "known_error": "In our tests on over 100 crystals, our DFT code's and VASP's mean charges of an element differed by 0.01 e in the median, and by about 0.3 e at most, in perchlorates, where our DFT code's match a calculation with all the electrons."}, "notes": ["A Bader charge is not an oxidation state: in a salt it's usually smaller, and in an alloy it also counts how the atoms share the space.", "Our own script averages the atoms' charges, and gives any maximum of the density on a bond between two like atoms of a non-metal or metalloid to those atoms.", "Electrons between the atoms, as in an electride, count as an atom's unless the density has a maximum there.", "The values leave out spin–orbit coupling.", "The remaining notes are on the crystal's structure and ground state.", "r²SCAN+rVV10 can give a metal moments that are too large, or that the real one lacks, and can choose the wrong order."], "values": {"mean_charges_e": {"Ba": 1.27, "Au": -1.69, "As": -1.9, "O": -1.48}, "mean_basin_volumes_Å3": {"Ba": 29.1, "Au": 48.0, "As": 47.4, "O": 15.8}}, "structure": {"cell": {"a": 7.421, "b": 16.545, "c": 7.414}, "sites": [["Ba", "4c", 0, 0.0734, 0.25], ["Ba", "4c", 0, 0.4246, 0.25], ["Ba", "8d", 0.25, 0.25, 0], ["Au", "4c", 0, 0.6159, 0.25], ["As", "4c", 0, 0.8794, 0.25], ["O", "4c", 0, 0.2535, 0.25]], "relaxed_in": "r²SCAN+rVV10", "starting_structure": "a calculated one from the Alexandria database"}, "ground_state": {"method": "r²SCAN+rVV10", "program": "our DFT code", "energy_above_hull_meV_per_atom": 54, "magnetic_order": "antiferromagnetic"}, "run_times": {"this_property": ["Our DFT code, r²SCAN+rVV10 single point with Bader charges (28 atoms, 120 k-points, spin-polarised): 5.6 min on 16 vCPUs (AMD EPYC)."]}}